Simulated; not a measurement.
{"formula": "K2BiNpS4", "space_group": "P2/m", "property": "effective masses", "method": {"name": "r²SCAN+rVV10 without spin–orbit coupling or phonons, as the bare bands' conductivity masses, averaged over each edge's carriers at 300 K", "program": "The DFT code and BoltzTraP2 26.3.1"}, "notes": ["A carrier's mass is the harmonic mean over directions.", "The distance to the next band is the least at one k-point, among the states within 0.1 eV of the edge.", "The moments are held in their order, which a real crystal may have lost at 300 K. Another order, even of nearly the same energy, can halve or double a heavy mass.", "Values are capped at 50 mₑ. A heavier mass is only rough, and the interpolation's noise can make it far too light.", "In reality an actinide's 5f bands are much changed by spin–orbit coupling and by correlation, which are left out, so the figures for any edge that is made of them are only a rough guide.", "The remaining notes are on the crystal's structure and ground state.", "A partly filled 5f shell has several states in r²SCAN, and a calculation can end in one that is up to 0.1 eV per atom above the lowest, with another gap and another ranking of the magnetic orders.", "The ground state's moments on neptunium are the spins alone, without the orbital moments that spin–orbit coupling brings. The real moments on neptunium, and their order, may be quite different, or they may vanish.", "r²SCAN puts the filled 5f levels of neptunium too high and the empty ones too low, so the real gap may be much wider than r²SCAN's.", "The ground state's two gaps alone don't show whether spin–orbit coupling has inverted the bands.", "With spin–orbit coupling a gap in r²SCAN+rVV10 is usually too narrow, unless the bands are inverted, so it needn't be nearer the real one than the gap without.", "r²SCAN+rVV10 can choose the wrong magnetic order, or give one to a crystal that really has none."], "caution": "Some of these results are doubtful; see the notes after them.", "values": {"electron_mass_mₑ": 0.56, "electron_masses_by_direction_mₑ": {"along b": 0.25, "at 7° from the normal to the bc plane": 0.9, "at 7° from c": 3.2}, "electron_density_of_states_mass_mₑ": 0.85, "effective_density_of_conduction_states_at_300_K_per_cm3": 2e+19, "distance_to_the_next_conduction_band_of_its_spin_eV": 0.02, "hole_mass_mₑ": 12, "hole_masses_by_direction_mₑ": {"along b": 4.4, "at 2° from c": "over 50", "at 2° from the normal to the bc plane": "over 50"}, "hole_density_of_states_mass_mₑ": 9.6, "effective_density_of_valence_states_at_300_K_per_cm3": 7.5e+20, "distance_to_the_next_valence_band_of_its_spin_eV": 0.04}, "structure": {"cell": {"a": 7.167, "b": 4.136, "c": 7.661, "beta": 108.08}, "sites": [["K", "1a", 0, 0, 0], ["K", "1e", 0.5, 0.5, 0], ["Bi", "1f", 0, 0.5, 0.5], ["Np", "1g", 0.5, 0, 0.5], ["S", "2m", 0.2392, 0, 0.7118], ["S", "2n", 0.2652, 0.5, 0.2894]], "relaxed_in": "r²SCAN+rVV10", "starting_structure": "a calculated one from the Alexandria database"}, "ground_state": {"method": "r²SCAN+rVV10", "program": "dft", "energy_above_hull_meV_per_atom": 0, "magnetic_order": "antiferromagnetic"}, "notes_on_the_results": {"notes": ["Spin–orbit coupling, which is left out, takes much of r²SCAN+rVV10's gap, so the real masses may be far from these, and even several times lighter.", "Holes: 4.38 mₑ along b, 84 at 2° from c and 680 at 2° from the normal to the bc plane, with a harmonic mean of 12.4. Their density-of-states mass, with all bands and valleys, is 9.61 mₑ. At the edge's own wavevector, the next band of its spin lies 0.06 eV lower. Among the states within 0.1 eV of the edge, that vertical distance falls to about 0.04 eV.", "The gap of these bands, 0.94 eV, is well under HSE06's, 1.72, so a light band's mass is probably too light.", "The magnetic cell is twice as large as the crystal's primitive cell. That folds the bands, so the next band can be the same one, brought from another wavevector."], "on_the_method": {"known_error": "We have no test on magnets or on bands as narrow as its holes', whose masses depend strongly on the functional, and whose real carriers often hop as small polarons."}}, "run_times": {"this_property": ["r²SCAN+rVV10 single point with band energies, 6 runs (16 atoms, 100 k-points, spin-polarised): from 98 s (bands at 39 k-points) to 2.5 min (bands at 254 k-points) on 16 vCPUs, summing to 12 min.", "BoltzTraP2, band interpolation and Boltzmann transport (16 atoms, 14 bands, 635 irreducible k-points): 20 s on 4 vCPUs (Intel Xeon).", "Together these used 3.2 vCPU-hours."]}}